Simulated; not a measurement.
{"series": "the passivants of one O vacancy (at O227, a vacancy of O) in a stack of amorphous SiO₂ on amorphous InGaZnO₄ (model 2), by the passivant", "what_changes": "the passivant", "about": "These values are gathered from the members' own records, and the series may have further members that aren't given here. A pair of members is compared in the methods that have both. The methods disagree on it if two put it in opposite orders, each by more than any stated margin, and it's otherwise too close to tell if one is within that margin. Signs are counted likewise. A percentage is null where the mean size is within the margin. Agreement between methods doesn't show that they're right.", "quantities": [{"quantity": "the binding energy against the free atoms or radicals, in eV, with the Fermi level at mid-gap in amorphous InGaZnO₄", "methods_and_checks": ["Plane-wave PAW DFT, with waves that fade out about a cutoff of 510 eV and end at 561, the one k-point (¼, ¼, ¼) and 0.01 eV of Gaussian smearing. The meta-GGA r²SCAN and the screened hybrid HSE06 each relaxed all the atoms, at a fixed lattice. The learned potential PET-MAD proposed the forms. Each defect is in its lowest held charge, and a group such as OH is whole unless a note says otherwise. A layer's band edges are calculated apart, in the same functional on a k-mesh, and lined up by the potential at its inner atoms. They are the bulk material's, and lack a thin layer's confinement, though a monolayer's are those of the lone sheet. A crystal's have r²SCAN's shift from spin–orbit coupling, which nothing else has, and a glass's lie in the tails of its bands. Against 10 measured activation energies of H₂'s reaction with dangling bonds and of the H's loss, with zero-point terms, HSE06 was 0.35 eV off on average (16% of their size). That missed our marks, but beat predicting no change between like cases. The others' mean misses were: HISS 0.36 eV (17%), r²SCAN 0.39 eV (18%). At the Si and Ge of a channel, its barriers counted from H₂ in the gas were on average 0.33 eV too low (21%), and its energies to free an H atom 0.48 eV too high (18%). Some of the measured barriers count from H₂ dissolved in the oxide, which could move that first error by 0.1 eV (6%) either way. Those are all in Si, SiGe, SiC or SiO₂, and no other material's, passivant's or step's energy was checked. r²SCAN's anharmonic X–H stretches were on average 2.6% from 12 measured ones, some of them on free surfaces. That failed our check, as it did no better between like cases than predicting no change. Against 10 measured levels of dangling bonds at Si and SiC under SiO₂, HSE06 was 0.58 eV off on average (28% of the gap). That failed our check, as it did no better between like cases than predicting no change. On Si its +1/0 levels were on average 0.31 eV too low (28%), and its 0/−1 levels 0.13 eV too high (12%). On SiC those of a C adatom over a second-layer C, which may not be the measured centre, were 2.01 eV too high (62%). Against 46 measured levels of main-group defects in bulk crystals, placed in the middle of such stacks' channels, HSE06 gave a value for 43, and was 0.13 eV off on average (7% of the gap). That missed our marks, but beat predicting no change between like cases. Against 24 measured levels of transition metals placed likewise, HSE06 was 0.18 eV off on average (13% of the gap). That passed our check. Against 9 measured levels in insulators, which are less surely assigned, HSE06 gave a value for 7, and was 0.54 eV off on average (8% of the insulator's calculated gap), mostly too low. That missed our marks, but beat predicting no change between like cases. Against 36 measured valence offsets at insulators, HSE06 was 0.73 eV off on average (36% of their size), mostly too low. That missed our marks, but beat predicting no change between like cases. HSE06's isotropic hyperfine couplings were a median of 22% from 9 measured ones. That missed our marks, but beat predicting no change between like cases. For amorphous SiO₂ on amorphous InGaZnO₄ (model 2), the HSE06 barrier for holes from amorphous InGaZnO₄ into amorphous SiO₂, as a mean over its interfaces, is 0.48 eV (30%) under one laboratory's measurement."], "members": [{"member": "2 F", "note": "At mid-gap HSE06 has the charge +2 when bare, and 0 with the passivant.", "HSE06": 6.64, "HISS": 6.84, "r²SCAN": 8.03}, {"member": "2 H", "note": "At mid-gap HSE06 has the charge +2 when bare, and +4 with the passivant. In HSE06's charge +4 the passivant has left the vacancy's neighbours, and bonds only to O73 and O206. That charge's energies and levels are those of the open vacancy with the passivant beside it. In HSE06's charge +1 the added atoms are a molecule, H₂, with no bond to the stack. So they don't passivate it, and their binding energy is that molecule's own bond, less the cost of its place there.", "HSE06": 7.23, "HISS": 7.54, "r²SCAN": 6.58}, {"member": "Cl", "note": "At mid-gap HSE06 has the charge +2 when bare, and +1 with the passivant.", "HSE06": 1.69, "r²SCAN": 2.25}, {"member": "F", "note": "At mid-gap HSE06 has the charge +2 when bare, and +1 with the passivant.", "HSE06": 3.87, "HISS": 4.0, "r²SCAN": 4.57}, {"member": "H", "note": "At mid-gap HSE06 has the charge +2 when bare, and +3 with the passivant. In HSE06's charge +3 the passivant has left the vacancy's neighbours, and bonds only to O73. That charge's energies and levels are those of the open vacancy with the passivant beside it. In HSE06's charge +2 the passivant has left the vacancy's neighbours, and bonds only to O209. That charge's energies and levels are those of the open vacancy with the passivant beside it. ", "HSE06": 4.33, "HISS": 4.46, "r²SCAN": 3.95}, {"member": "N", "note": "At mid-gap HSE06 has the charge +2 when bare, and +4 with the passivant. In HSE06's charge +3 and +2 the passivated vacancy has moved or spread, by the test that the bare one has. Such a charge's energies and levels include that rearrangement. With the passivant: In HSE06 these atoms have left their sites in the clean stack, by up to 2.3 Å: in charge +5 and +4, N246 and O81; in charge +3, +2 and +1, O81. The energies and levels of such a charge include that rearrangement. With the passivant: In charge 0 the atoms ended in different forms in HSE06 and r²SCAN, so part of their difference is one of structure. With the passivant: In HSE06's charge +5, +4 and −1 the stack has rebonded well beyond the defect, and an atom over 5 Å away has moved by over 1 Å. Its energy and levels include that rearrangement. With the passivant: In HSE06 the far atoms' potential fits the model of charge +5 poorly, so its correction is less sure.", "r²SCAN": 2.2}, {"member": "NH", "note": "At mid-gap HSE06 has the charge +2 when bare, and +5 with the passivant. In HSE06's charge +6 the group has come apart, as H247 has left it. In HSE06's charge +5 the group has come apart, as H247 has left it. In HSE06's charge +4 the group has come apart, as H247 has left it. With the passivant: In HSE06 these atoms have left their sites in the clean stack, by up to 4.2 Å: in charge +6, +5 and +4, In22, Zn42, Zn53, O68, O80, O133 and O209; in charge +3, N246 and Zn53; in charge +2, N246. The energies and levels of such a charge include that rearrangement. With the passivant: In charge +6, +4 and +3 the atoms ended in different forms in HSE06 and r²SCAN, so part of their difference is one of structure. With the passivant: In HSE06's charge +6, +5 and +4 the stack has rebonded well beyond the defect, and an atom over 5 Å away has moved by over 1 Å. Its energy and levels include that rearrangement. With the passivant: In HSE06 the far atoms' potential fits the model of charge +6, +5 and +4 poorly, so its correction is less sure.", "HSE06": 2.97, "HISS": 3.31, "r²SCAN": 2.09}, {"member": "S", "note": "At mid-gap HSE06 has the charge +2 when bare, and +4 with the passivant. In HSE06's charge +6 the passivant has left the vacancy's neighbours, and bonds only to O88, O73 and O188. That charge's energies and levels are those of the open vacancy with the passivant beside it. With the passivant: In HSE06 these atoms have left their sites in the clean stack, by up to 3.4 Å: in charge +4, +3 and +2, S246. The energies and levels of such a charge include that rearrangement. With the passivant: In HSE06 the far atoms' potential fits the model of charge +6 poorly, so its correction is less sure.", "HSE06": 2.89, "HISS": 3.09, "r²SCAN": 2.54}]}, {"quantity": "the energy that passivation takes up, in eV, with atoms exchanged with their elements and the Fermi level at mid-gap in amorphous InGaZnO₄", "methods_and_checks": ["Plane-wave PAW DFT, with waves that fade out about a cutoff of 510 eV and end at 561, the one k-point (¼, ¼, ¼) and 0.01 eV of Gaussian smearing. The meta-GGA r²SCAN and the screened hybrid HSE06 each relaxed all the atoms, at a fixed lattice. The learned potential PET-MAD proposed the forms. Each defect is in its lowest held charge, and a group such as OH is whole unless a note says otherwise. A layer's band edges are calculated apart, in the same functional on a k-mesh, and lined up by the potential at its inner atoms. They are the bulk material's, and lack a thin layer's confinement, though a monolayer's are those of the lone sheet. A crystal's have r²SCAN's shift from spin–orbit coupling, which nothing else has, and a glass's lie in the tails of its bands. Against 10 measured activation energies of H₂'s reaction with dangling bonds and of the H's loss, with zero-point terms, HSE06 was 0.35 eV off on average (16% of their size). That missed our marks, but beat predicting no change between like cases. The others' mean misses were: HISS 0.36 eV (17%), r²SCAN 0.39 eV (18%). At the Si and Ge of a channel, its barriers counted from H₂ in the gas were on average 0.33 eV too low (21%), and its energies to free an H atom 0.48 eV too high (18%). Some of the measured barriers count from H₂ dissolved in the oxide, which could move that first error by 0.1 eV (6%) either way. Those are all in Si, SiGe, SiC or SiO₂, and no other material's, passivant's or step's energy was checked. r²SCAN's anharmonic X–H stretches were on average 2.6% from 12 measured ones, some of them on free surfaces. That failed our check, as it did no better between like cases than predicting no change. Against 10 measured levels of dangling bonds at Si and SiC under SiO₂, HSE06 was 0.58 eV off on average (28% of the gap). That failed our check, as it did no better between like cases than predicting no change. On Si its +1/0 levels were on average 0.31 eV too low (28%), and its 0/−1 levels 0.13 eV too high (12%). On SiC those of a C adatom over a second-layer C, which may not be the measured centre, were 2.01 eV too high (62%). Against 46 measured levels of main-group defects in bulk crystals, placed in the middle of such stacks' channels, HSE06 gave a value for 43, and was 0.13 eV off on average (7% of the gap). That missed our marks, but beat predicting no change between like cases. Against 24 measured levels of transition metals placed likewise, HSE06 was 0.18 eV off on average (13% of the gap). That passed our check. Against 9 measured levels in insulators, which are less surely assigned, HSE06 gave a value for 7, and was 0.54 eV off on average (8% of the insulator's calculated gap), mostly too low. That missed our marks, but beat predicting no change between like cases. Against 36 measured valence offsets at insulators, HSE06 was 0.73 eV off on average (36% of their size), mostly too low. That missed our marks, but beat predicting no change between like cases. HSE06's isotropic hyperfine couplings were a median of 22% from 9 measured ones. That missed our marks, but beat predicting no change between like cases. For amorphous SiO₂ on amorphous InGaZnO₄ (model 2), the HSE06 barrier for holes from amorphous InGaZnO₄ into amorphous SiO₂, as a mean over its interfaces, is 0.48 eV (30%) under one laboratory's measurement."], "members": [{"member": "2 F", "note": "At mid-gap HSE06 has the charge +2 when bare, and 0 with the passivant.", "HSE06": -5.08, "HISS": -5.54, "r²SCAN": -6.31}, {"member": "2 H", "note": "At mid-gap HSE06 has the charge +2 when bare, and +4 with the passivant. In HSE06's charge +4 the passivant has left the vacancy's neighbours, and bonds only to O73 and O206. That charge's energies and levels are those of the open vacancy with the passivant beside it. In HSE06's charge +1 the added atoms are a molecule, H₂, with no bond to the stack. So they don't passivate it, and their binding energy is that molecule's own bond, less the cost of its place there.", "HSE06": -2.7, "HISS": -3.01, "r²SCAN": -1.91}, {"member": "2 N in place of 2 O beside it", "note": "At mid-gap HSE06 has the charge +2 when bare, and +3 with the passivant. With the passivant: In HSE06 charge +2 lies 0.90 eV lower, by its relaxation alone, once the defect has moved to a site nearby, which isn't counted here. With the passivant: In HSE06's charge +6, +5, +4 and +3 a neighbouring N has moved into the vacant site and left its own, which makes another defect. So a level between such a charge and another joins two different defects. With the passivant: In HSE06 these atoms have left their sites in the clean stack, by up to 4.2 Å: in charge +6, +5, +4 and +3, N246, N247, Zn42, Zn46, Zn47, Zn53, O83, O84, O85, O176, O189 and O228. The energies and levels of such a charge include that rearrangement. With the passivant: In charge +5 and +2 the atoms ended in different forms in HSE06 and r²SCAN, so part of their difference is one of structure. With the passivant: In HSE06's charge +6, +5, +4 and +3 the stack has rebonded well beyond the defect, and an atom over 5 Å away has moved by over 1 Å. Its energy and levels include that rearrangement. With the passivant: In HSE06 the far atoms' potential fits the model of charge +6, +5 and +4 poorly, so its correction is less sure.", "HSE06": 7.41, "HISS": 7.87, "r²SCAN": 8.12}, {"member": "Cl", "note": "At mid-gap HSE06 has the charge +2 when bare, and +1 with the passivant.", "HSE06": -0.38, "HISS": -0.62, "r²SCAN": -0.95}, {"member": "F", "note": "At mid-gap HSE06 has the charge +2 when bare, and +1 with the passivant.", "HSE06": -3.1, "HISS": -3.35, "r²SCAN": -3.71}, {"member": "H", "note": "At mid-gap HSE06 has the charge +2 when bare, and +3 with the passivant. In HSE06's charge +3 the passivant has left the vacancy's neighbours, and bonds only to O73. That charge's energies and levels are those of the open vacancy with the passivant beside it. In HSE06's charge +2 the passivant has left the vacancy's neighbours, and bonds only to O209. That charge's energies and levels are those of the open vacancy with the passivant beside it. ", "HSE06": -2.06, "HISS": -2.2}, {"member": "N", "note": "At mid-gap HSE06 has the charge +2 when bare, and +4 with the passivant. In HSE06's charge +3 and +2 the passivated vacancy has moved or spread, by the test that the bare one has. Such a charge's energies and levels include that rearrangement. With the passivant: In HSE06 these atoms have left their sites in the clean stack, by up to 2.3 Å: in charge +5 and +4, N246 and O81; in charge +3, +2 and +1, O81. The energies and levels of such a charge include that rearrangement. With the passivant: In charge 0 the atoms ended in different forms in HSE06 and r²SCAN, so part of their difference is one of structure. With the passivant: In HSE06's charge +5, +4 and −1 the stack has rebonded well beyond the defect, and an atom over 5 Å away has moved by over 1 Å. Its energy and levels include that rearrangement. With the passivant: In HSE06 the far atoms' potential fits the model of charge +5 poorly, so its correction is less sure.", "r²SCAN": 2.58}, {"member": "NH", "note": "At mid-gap HSE06 has the charge +2 when bare, and +5 with the passivant. In HSE06's charge +6 the group has come apart, as H247 has left it. In HSE06's charge +5 the group has come apart, as H247 has left it. In HSE06's charge +4 the group has come apart, as H247 has left it. With the passivant: In HSE06 these atoms have left their sites in the clean stack, by up to 4.2 Å: in charge +6, +5 and +4, In22, Zn42, Zn53, O68, O80, O133 and O209; in charge +3, N246 and Zn53; in charge +2, N246. The energies and levels of such a charge include that rearrangement. With the passivant: In charge +6, +4 and +3 the atoms ended in different forms in HSE06 and r²SCAN, so part of their difference is one of structure. With the passivant: In HSE06's charge +6, +5 and +4 the stack has rebonded well beyond the defect, and an atom over 5 Å away has moved by over 1 Å. Its energy and levels include that rearrangement. With the passivant: In HSE06 the far atoms' potential fits the model of charge +6, +5 and +4 poorly, so its correction is less sure.", "HSE06": 0.5, "HISS": 0.0, "r²SCAN": 1.36}, {"member": "S", "note": "At mid-gap HSE06 has the charge +2 when bare, and +4 with the passivant. In HSE06's charge +6 the passivant has left the vacancy's neighbours, and bonds only to O88, O73 and O188. That charge's energies and levels are those of the open vacancy with the passivant beside it. With the passivant: In HSE06 these atoms have left their sites in the clean stack, by up to 3.4 Å: in charge +4, +3 and +2, S246. The energies and levels of such a charge include that rearrangement. With the passivant: In HSE06 the far atoms' potential fits the model of charge +6 poorly, so its correction is less sure.", "HSE06": -0.04, "HISS": -0.4, "r²SCAN": 0.41}]}, {"quantity": "the level +4/+2 with the passivant, in eV over the valence edge of amorphous InGaZnO₄", "methods_and_checks": ["Plane-wave PAW DFT, with waves that fade out about a cutoff of 510 eV and end at 561, the one k-point (¼, ¼, ¼) and 0.01 eV of Gaussian smearing. The meta-GGA r²SCAN and the screened hybrid HSE06 each relaxed all the atoms, at a fixed lattice. The learned potential PET-MAD proposed the forms. Each defect is in its lowest held charge, and a group such as OH is whole unless a note says otherwise. A layer's band edges are calculated apart, in the same functional on a k-mesh, and lined up by the potential at its inner atoms. They are the bulk material's, and lack a thin layer's confinement, though a monolayer's are those of the lone sheet. A crystal's have r²SCAN's shift from spin–orbit coupling, which nothing else has, and a glass's lie in the tails of its bands. Against 10 measured activation energies of H₂'s reaction with dangling bonds and of the H's loss, with zero-point terms, HSE06 was 0.35 eV off on average (16% of their size). That missed our marks, but beat predicting no change between like cases. The others' mean misses were: HISS 0.36 eV (17%), r²SCAN 0.39 eV (18%). At the Si and Ge of a channel, its barriers counted from H₂ in the gas were on average 0.33 eV too low (21%), and its energies to free an H atom 0.48 eV too high (18%). Some of the measured barriers count from H₂ dissolved in the oxide, which could move that first error by 0.1 eV (6%) either way. Those are all in Si, SiGe, SiC or SiO₂, and no other material's, passivant's or step's energy was checked. r²SCAN's anharmonic X–H stretches were on average 2.6% from 12 measured ones, some of them on free surfaces. That failed our check, as it did no better between like cases than predicting no change. Against 10 measured levels of dangling bonds at Si and SiC under SiO₂, HSE06 was 0.58 eV off on average (28% of the gap). That failed our check, as it did no better between like cases than predicting no change. On Si its +1/0 levels were on average 0.31 eV too low (28%), and its 0/−1 levels 0.13 eV too high (12%). On SiC those of a C adatom over a second-layer C, which may not be the measured centre, were 2.01 eV too high (62%). Against 46 measured levels of main-group defects in bulk crystals, placed in the middle of such stacks' channels, HSE06 gave a value for 43, and was 0.13 eV off on average (7% of the gap). That missed our marks, but beat predicting no change between like cases. Against 24 measured levels of transition metals placed likewise, HSE06 was 0.18 eV off on average (13% of the gap). That passed our check. Against 9 measured levels in insulators, which are less surely assigned, HSE06 gave a value for 7, and was 0.54 eV off on average (8% of the insulator's calculated gap), mostly too low. That missed our marks, but beat predicting no change between like cases. Against 36 measured valence offsets at insulators, HSE06 was 0.73 eV off on average (36% of their size), mostly too low. That missed our marks, but beat predicting no change between like cases. HSE06's isotropic hyperfine couplings were a median of 22% from 9 measured ones. That missed our marks, but beat predicting no change between like cases. For amorphous SiO₂ on amorphous InGaZnO₄ (model 2), the HSE06 barrier for holes from amorphous InGaZnO₄ into amorphous SiO₂, as a mean over its interfaces, is 0.48 eV (30%) under one laboratory's measurement."], "members": [{"member": "2 H", "note": "In HSE06's charge +4 the passivant has left the vacancy's neighbours, and bonds only to O73 and O206. That charge's energies and levels are those of the open vacancy with the passivant beside it. In HSE06's charge +1 the added atoms are a molecule, H₂, with no bond to the stack. So they don't passivate it, and their binding energy is that molecule's own bond, less the cost of its place there.", "HSE06": 2.15, "HISS": 2.7, "TASK": 1.29, "r²SCAN": 1.2}, {"member": "N", "note": "In HSE06's charge +3 and +2 the passivated vacancy has moved or spread, by the test that the bare one has. Such a charge's energies and levels include that rearrangement. With the passivant: In HSE06 these atoms have left their sites in the clean stack, by up to 2.3 Å: in charge +5 and +4, N246 and O81; in charge +3, +2 and +1, O81. The energies and levels of such a charge include that rearrangement. With the passivant: In charge 0 the atoms ended in different forms in HSE06 and r²SCAN, so part of their difference is one of structure. With the passivant: In HSE06's charge +5, +4 and −1 the stack has rebonded well beyond the defect, and an atom over 5 Å away has moved by over 1 Å. Its energy and levels include that rearrangement. With the passivant: In HSE06 the far atoms' potential fits the model of charge +5 poorly, so its correction is less sure.", "HSE06": 1.52, "HISS": 2.07, "TASK": 0.51, "r²SCAN": 0.54}, {"member": "S", "note": "In HSE06's charge +6 the passivant has left the vacancy's neighbours, and bonds only to O88, O73 and O188. That charge's energies and levels are those of the open vacancy with the passivant beside it. With the passivant: In HSE06 these atoms have left their sites in the clean stack, by up to 3.4 Å: in charge +4, +3 and +2, S246. The energies and levels of such a charge include that rearrangement. With the passivant: In HSE06 the far atoms' potential fits the model of charge +6 poorly, so its correction is less sure.", "HSE06": 1.58, "HISS": 2.13, "TASK": 0.5, "r²SCAN": 0.6}], "agreement": {"margin": 0.05, "HISS against HSE06": {"on_each_member's_sign": {"agree": 3, "disagree": 0}, "on_each_pair's_order": {"agree": 3, "disagree": 0}, "mean_difference": 0.55, "mean_absolute_difference_as_percent_of_the_mean_size": 31.4, "mean_absolute_difference_in_changes_between_members_as_percent_of_their_mean_size": 0.0}, "TASK against HSE06": {"on_each_member's_sign": {"agree": 3, "disagree": 0}, "on_each_pair's_order": {"agree": 2, "disagree": 0, "too_close_to_tell": 1}, "mean_difference": -0.983, "mean_absolute_difference_as_percent_of_the_mean_size": 56.2, "mean_absolute_difference_in_changes_between_members_as_percent_of_their_mean_size": 34.9}, "r²SCAN against HSE06": {"on_each_member's_sign": {"agree": 3, "disagree": 0}, "on_each_pair's_order": {"agree": 3, "disagree": 0}, "mean_difference": -0.97, "mean_absolute_difference_as_percent_of_the_mean_size": 55.4, "mean_absolute_difference_in_changes_between_members_as_percent_of_their_mean_size": 4.8}}}, {"quantity": "the level +2/+1 with the passivant, in eV over the valence edge of amorphous InGaZnO₄", "methods_and_checks": ["Plane-wave PAW DFT, with waves that fade out about a cutoff of 510 eV and end at 561, the one k-point (¼, ¼, ¼) and 0.01 eV of Gaussian smearing. The meta-GGA r²SCAN and the screened hybrid HSE06 each relaxed all the atoms, at a fixed lattice. The learned potential PET-MAD proposed the forms. Each defect is in its lowest held charge, and a group such as OH is whole unless a note says otherwise. A layer's band edges are calculated apart, in the same functional on a k-mesh, and lined up by the potential at its inner atoms. They are the bulk material's, and lack a thin layer's confinement, though a monolayer's are those of the lone sheet. A crystal's have r²SCAN's shift from spin–orbit coupling, which nothing else has, and a glass's lie in the tails of its bands. Against 10 measured activation energies of H₂'s reaction with dangling bonds and of the H's loss, with zero-point terms, HSE06 was 0.35 eV off on average (16% of their size). That missed our marks, but beat predicting no change between like cases. The others' mean misses were: HISS 0.36 eV (17%), r²SCAN 0.39 eV (18%). At the Si and Ge of a channel, its barriers counted from H₂ in the gas were on average 0.33 eV too low (21%), and its energies to free an H atom 0.48 eV too high (18%). Some of the measured barriers count from H₂ dissolved in the oxide, which could move that first error by 0.1 eV (6%) either way. Those are all in Si, SiGe, SiC or SiO₂, and no other material's, passivant's or step's energy was checked. r²SCAN's anharmonic X–H stretches were on average 2.6% from 12 measured ones, some of them on free surfaces. That failed our check, as it did no better between like cases than predicting no change. Against 10 measured levels of dangling bonds at Si and SiC under SiO₂, HSE06 was 0.58 eV off on average (28% of the gap). That failed our check, as it did no better between like cases than predicting no change. On Si its +1/0 levels were on average 0.31 eV too low (28%), and its 0/−1 levels 0.13 eV too high (12%). On SiC those of a C adatom over a second-layer C, which may not be the measured centre, were 2.01 eV too high (62%). Against 46 measured levels of main-group defects in bulk crystals, placed in the middle of such stacks' channels, HSE06 gave a value for 43, and was 0.13 eV off on average (7% of the gap). That missed our marks, but beat predicting no change between like cases. Against 24 measured levels of transition metals placed likewise, HSE06 was 0.18 eV off on average (13% of the gap). That passed our check. Against 9 measured levels in insulators, which are less surely assigned, HSE06 gave a value for 7, and was 0.54 eV off on average (8% of the insulator's calculated gap), mostly too low. That missed our marks, but beat predicting no change between like cases. Against 36 measured valence offsets at insulators, HSE06 was 0.73 eV off on average (36% of their size), mostly too low. That missed our marks, but beat predicting no change between like cases. HSE06's isotropic hyperfine couplings were a median of 22% from 9 measured ones. That missed our marks, but beat predicting no change between like cases. For amorphous SiO₂ on amorphous InGaZnO₄ (model 2), the HSE06 barrier for holes from amorphous InGaZnO₄ into amorphous SiO₂, as a mean over its interfaces, is 0.48 eV (30%) under one laboratory's measurement."], "members": [{"member": "2 H", "note": "In HSE06 these two charges are never the lowest together. In HSE06's charge +4 the passivant has left the vacancy's neighbours, and bonds only to O73 and O206. That charge's energies and levels are those of the open vacancy with the passivant beside it. In HSE06's charge +1 the added atoms are a molecule, H₂, with no bond to the stack. So they don't passivate it, and their binding energy is that molecule's own bond, less the cost of its place there.", "HSE06": 4.64, "HISS": 5.37, "TASK": 3.38}, {"member": "2 N in place of 2 O beside it", "note": "In HSE06 these two charges are never the lowest together. With the passivant: In HSE06 charge +2 lies 0.90 eV lower, by its relaxation alone, once the defect has moved to a site nearby, which isn't counted here. With the passivant: In HSE06's charge +6, +5, +4 and +3 a neighbouring N has moved into the vacant site and left its own, which makes another defect. So a level between such a charge and another joins two different defects. With the passivant: In HSE06 these atoms have left their sites in the clean stack, by up to 4.2 Å: in charge +6, +5, +4 and +3, N246, N247, Zn42, Zn46, Zn47, Zn53, O83, O84, O85, O176, O189 and O228. The energies and levels of such a charge include that rearrangement. With the passivant: In charge +5 and +2 the atoms ended in different forms in HSE06 and r²SCAN, so part of their difference is one of structure. With the passivant: In HSE06's charge +6, +5, +4 and +3 the stack has rebonded well beyond the defect, and an atom over 5 Å away has moved by over 1 Å. Its energy and levels include that rearrangement. With the passivant: In HSE06 the far atoms' potential fits the model of charge +6, +5 and +4 poorly, so its correction is less sure.", "HSE06": 1.2, "TASK": 0.27, "r²SCAN": 0.51}, {"member": "H", "note": "In HSE06 these two charges are never the lowest together. In HSE06's charge +3 the passivant has left the vacancy's neighbours, and bonds only to O73. That charge's energies and levels are those of the open vacancy with the passivant beside it. In HSE06's charge +2 the passivant has left the vacancy's neighbours, and bonds only to O209. That charge's energies and levels are those of the open vacancy with the passivant beside it. "}, {"member": "N", "note": "In HSE06 these two charges are never the lowest together. In HSE06's charge +3 and +2 the passivated vacancy has moved or spread, by the test that the bare one has. Such a charge's energies and levels include that rearrangement. With the passivant: In HSE06 these atoms have left their sites in the clean stack, by up to 2.3 Å: in charge +5 and +4, N246 and O81; in charge +3, +2 and +1, O81. The energies and levels of such a charge include that rearrangement. With the passivant: In charge 0 the atoms ended in different forms in HSE06 and r²SCAN, so part of their difference is one of structure. With the passivant: In HSE06's charge +5, +4 and −1 the stack has rebonded well beyond the defect, and an atom over 5 Å away has moved by over 1 Å. Its energy and levels include that rearrangement. With the passivant: In HSE06 the far atoms' potential fits the model of charge +5 poorly, so its correction is less sure.", "HSE06": 2.1, "HISS": 2.62, "TASK": 1.06, "r²SCAN": 1.13}, {"member": "NH", "note": "In HSE06 these two charges are never the lowest together. In HSE06's charge +6 the group has come apart, as H247 has left it. In HSE06's charge +5 the group has come apart, as H247 has left it. In HSE06's charge +4 the group has come apart, as H247 has left it. With the passivant: In HSE06 these atoms have left their sites in the clean stack, by up to 4.2 Å: in charge +6, +5 and +4, In22, Zn42, Zn53, O68, O80, O133 and O209; in charge +3, N246 and Zn53; in charge +2, N246. The energies and levels of such a charge include that rearrangement. With the passivant: In charge +6, +4 and +3 the atoms ended in different forms in HSE06 and r²SCAN, so part of their difference is one of structure. With the passivant: In HSE06's charge +6, +5 and +4 the stack has rebonded well beyond the defect, and an atom over 5 Å away has moved by over 1 Å. Its energy and levels include that rearrangement. With the passivant: In HSE06 the far atoms' potential fits the model of charge +6, +5 and +4 poorly, so its correction is less sure.", "HSE06": 1.9, "HISS": 2.44, "TASK": 0.46, "r²SCAN": 0.64}, {"member": "S", "note": "In HSE06 these two charges are never the lowest together. In HSE06's charge +6 the passivant has left the vacancy's neighbours, and bonds only to O88, O73 and O188. That charge's energies and levels are those of the open vacancy with the passivant beside it. With the passivant: In HSE06 these atoms have left their sites in the clean stack, by up to 3.4 Å: in charge +4, +3 and +2, S246. The energies and levels of such a charge include that rearrangement. With the passivant: In HSE06 the far atoms' potential fits the model of charge +6 poorly, so its correction is less sure.", "HSE06": 2.78, "HISS": 3.38, "TASK": 1.69, "r²SCAN": 1.7}]}, {"quantity": "the level +2/0 with the passivant, in eV over the valence edge of amorphous InGaZnO₄", "methods_and_checks": ["Plane-wave PAW DFT, with waves that fade out about a cutoff of 510 eV and end at 561, the one k-point (¼, ¼, ¼) and 0.01 eV of Gaussian smearing. The meta-GGA r²SCAN and the screened hybrid HSE06 each relaxed all the atoms, at a fixed lattice. The learned potential PET-MAD proposed the forms. Each defect is in its lowest held charge, and a group such as OH is whole unless a note says otherwise. A layer's band edges are calculated apart, in the same functional on a k-mesh, and lined up by the potential at its inner atoms. They are the bulk material's, and lack a thin layer's confinement, though a monolayer's are those of the lone sheet. A crystal's have r²SCAN's shift from spin–orbit coupling, which nothing else has, and a glass's lie in the tails of its bands. Against 10 measured activation energies of H₂'s reaction with dangling bonds and of the H's loss, with zero-point terms, HSE06 was 0.35 eV off on average (16% of their size). That missed our marks, but beat predicting no change between like cases. The others' mean misses were: HISS 0.36 eV (17%), r²SCAN 0.39 eV (18%). At the Si and Ge of a channel, its barriers counted from H₂ in the gas were on average 0.33 eV too low (21%), and its energies to free an H atom 0.48 eV too high (18%). Some of the measured barriers count from H₂ dissolved in the oxide, which could move that first error by 0.1 eV (6%) either way. Those are all in Si, SiGe, SiC or SiO₂, and no other material's, passivant's or step's energy was checked. r²SCAN's anharmonic X–H stretches were on average 2.6% from 12 measured ones, some of them on free surfaces. That failed our check, as it did no better between like cases than predicting no change. Against 10 measured levels of dangling bonds at Si and SiC under SiO₂, HSE06 was 0.58 eV off on average (28% of the gap). That failed our check, as it did no better between like cases than predicting no change. On Si its +1/0 levels were on average 0.31 eV too low (28%), and its 0/−1 levels 0.13 eV too high (12%). On SiC those of a C adatom over a second-layer C, which may not be the measured centre, were 2.01 eV too high (62%). Against 46 measured levels of main-group defects in bulk crystals, placed in the middle of such stacks' channels, HSE06 gave a value for 43, and was 0.13 eV off on average (7% of the gap). That missed our marks, but beat predicting no change between like cases. Against 24 measured levels of transition metals placed likewise, HSE06 was 0.18 eV off on average (13% of the gap). That passed our check. Against 9 measured levels in insulators, which are less surely assigned, HSE06 gave a value for 7, and was 0.54 eV off on average (8% of the insulator's calculated gap), mostly too low. That missed our marks, but beat predicting no change between like cases. Against 36 measured valence offsets at insulators, HSE06 was 0.73 eV off on average (36% of their size), mostly too low. That missed our marks, but beat predicting no change between like cases. HSE06's isotropic hyperfine couplings were a median of 22% from 9 measured ones. That missed our marks, but beat predicting no change between like cases. For amorphous SiO₂ on amorphous InGaZnO₄ (model 2), the HSE06 barrier for holes from amorphous InGaZnO₄ into amorphous SiO₂, as a mean over its interfaces, is 0.48 eV (30%) under one laboratory's measurement."], "members": [{"member": "2 H", "note": "In HSE06's charge +4 the passivant has left the vacancy's neighbours, and bonds only to O73 and O206. That charge's energies and levels are those of the open vacancy with the passivant beside it. In HSE06's charge +1 the added atoms are a molecule, H₂, with no bond to the stack. So they don't passivate it, and their binding energy is that molecule's own bond, less the cost of its place there.", "HSE06": 3.41, "HISS": 4.04, "TASK": 2.42, "r²SCAN": 2.4}, {"member": "S", "note": "In HSE06's charge +6 the passivant has left the vacancy's neighbours, and bonds only to O88, O73 and O188. That charge's energies and levels are those of the open vacancy with the passivant beside it. With the passivant: In HSE06 these atoms have left their sites in the clean stack, by up to 3.4 Å: in charge +4, +3 and +2, S246. The energies and levels of such a charge include that rearrangement. With the passivant: In HSE06 the far atoms' potential fits the model of charge +6 poorly, so its correction is less sure.", "HISS": 2.31, "TASK": 0.85, "r²SCAN": 0.96}]}, {"quantity": "the level +1/0 with the passivant, in eV over the valence edge of amorphous InGaZnO₄", "methods_and_checks": ["Plane-wave PAW DFT, with waves that fade out about a cutoff of 510 eV and end at 561, the one k-point (¼, ¼, ¼) and 0.01 eV of Gaussian smearing. The meta-GGA r²SCAN and the screened hybrid HSE06 each relaxed all the atoms, at a fixed lattice. The learned potential PET-MAD proposed the forms. Each defect is in its lowest held charge, and a group such as OH is whole unless a note says otherwise. A layer's band edges are calculated apart, in the same functional on a k-mesh, and lined up by the potential at its inner atoms. They are the bulk material's, and lack a thin layer's confinement, though a monolayer's are those of the lone sheet. A crystal's have r²SCAN's shift from spin–orbit coupling, which nothing else has, and a glass's lie in the tails of its bands. Against 10 measured activation energies of H₂'s reaction with dangling bonds and of the H's loss, with zero-point terms, HSE06 was 0.35 eV off on average (16% of their size). That missed our marks, but beat predicting no change between like cases. The others' mean misses were: HISS 0.36 eV (17%), r²SCAN 0.39 eV (18%). At the Si and Ge of a channel, its barriers counted from H₂ in the gas were on average 0.33 eV too low (21%), and its energies to free an H atom 0.48 eV too high (18%). Some of the measured barriers count from H₂ dissolved in the oxide, which could move that first error by 0.1 eV (6%) either way. Those are all in Si, SiGe, SiC or SiO₂, and no other material's, passivant's or step's energy was checked. r²SCAN's anharmonic X–H stretches were on average 2.6% from 12 measured ones, some of them on free surfaces. That failed our check, as it did no better between like cases than predicting no change. Against 10 measured levels of dangling bonds at Si and SiC under SiO₂, HSE06 was 0.58 eV off on average (28% of the gap). That failed our check, as it did no better between like cases than predicting no change. On Si its +1/0 levels were on average 0.31 eV too low (28%), and its 0/−1 levels 0.13 eV too high (12%). On SiC those of a C adatom over a second-layer C, which may not be the measured centre, were 2.01 eV too high (62%). Against 46 measured levels of main-group defects in bulk crystals, placed in the middle of such stacks' channels, HSE06 gave a value for 43, and was 0.13 eV off on average (7% of the gap). That missed our marks, but beat predicting no change between like cases. Against 24 measured levels of transition metals placed likewise, HSE06 was 0.18 eV off on average (13% of the gap). That passed our check. Against 9 measured levels in insulators, which are less surely assigned, HSE06 gave a value for 7, and was 0.54 eV off on average (8% of the insulator's calculated gap), mostly too low. That missed our marks, but beat predicting no change between like cases. Against 36 measured valence offsets at insulators, HSE06 was 0.73 eV off on average (36% of their size), mostly too low. That missed our marks, but beat predicting no change between like cases. HSE06's isotropic hyperfine couplings were a median of 22% from 9 measured ones. That missed our marks, but beat predicting no change between like cases. For amorphous SiO₂ on amorphous InGaZnO₄ (model 2), the HSE06 barrier for holes from amorphous InGaZnO₄ into amorphous SiO₂, as a mean over its interfaces, is 0.48 eV (30%) under one laboratory's measurement."], "members": [{"member": "2 H", "note": "In HSE06 these two charges are never the lowest together. In HSE06's charge +4 the passivant has left the vacancy's neighbours, and bonds only to O73 and O206. That charge's energies and levels are those of the open vacancy with the passivant beside it. In HSE06's charge +1 the added atoms are a molecule, H₂, with no bond to the stack. So they don't passivate it, and their binding energy is that molecule's own bond, less the cost of its place there.", "HISS": 2.71, "TASK": 1.46}, {"member": "2 N in place of 2 O beside it", "note": "In HSE06 these two charges are never the lowest together. With the passivant: In HSE06 charge +2 lies 0.90 eV lower, by its relaxation alone, once the defect has moved to a site nearby, which isn't counted here. With the passivant: In HSE06's charge +6, +5, +4 and +3 a neighbouring N has moved into the vacant site and left its own, which makes another defect. So a level between such a charge and another joins two different defects. With the passivant: In HSE06 these atoms have left their sites in the clean stack, by up to 4.2 Å: in charge +6, +5, +4 and +3, N246, N247, Zn42, Zn46, Zn47, Zn53, O83, O84, O85, O176, O189 and O228. The energies and levels of such a charge include that rearrangement. With the passivant: In charge +5 and +2 the atoms ended in different forms in HSE06 and r²SCAN, so part of their difference is one of structure. With the passivant: In HSE06's charge +6, +5, +4 and +3 the stack has rebonded well beyond the defect, and an atom over 5 Å away has moved by over 1 Å. Its energy and levels include that rearrangement. With the passivant: In HSE06 the far atoms' potential fits the model of charge +6, +5 and +4 poorly, so its correction is less sure.", "HSE06": 1.47, "HISS": 2.06, "TASK": 0.7, "r²SCAN": 0.69}, {"member": "N", "note": "In HSE06 these two charges are never the lowest together. In HSE06's charge +3 and +2 the passivated vacancy has moved or spread, by the test that the bare one has. Such a charge's energies and levels include that rearrangement. With the passivant: In HSE06 these atoms have left their sites in the clean stack, by up to 2.3 Å: in charge +5 and +4, N246 and O81; in charge +3, +2 and +1, O81. The energies and levels of such a charge include that rearrangement. With the passivant: In charge 0 the atoms ended in different forms in HSE06 and r²SCAN, so part of their difference is one of structure. With the passivant: In HSE06's charge +5, +4 and −1 the stack has rebonded well beyond the defect, and an atom over 5 Å away has moved by over 1 Å. Its energy and levels include that rearrangement. With the passivant: In HSE06 the far atoms' potential fits the model of charge +5 poorly, so its correction is less sure.", "HISS": 2.67, "TASK": 1.07, "r²SCAN": 1.05}, {"member": "NH", "note": "In HSE06 these two charges are never the lowest together. In HSE06's charge +6 the group has come apart, as H247 has left it. In HSE06's charge +5 the group has come apart, as H247 has left it. In HSE06's charge +4 the group has come apart, as H247 has left it. With the passivant: In HSE06 these atoms have left their sites in the clean stack, by up to 4.2 Å: in charge +6, +5 and +4, In22, Zn42, Zn53, O68, O80, O133 and O209; in charge +3, N246 and Zn53; in charge +2, N246. The energies and levels of such a charge include that rearrangement. With the passivant: In charge +6, +4 and +3 the atoms ended in different forms in HSE06 and r²SCAN, so part of their difference is one of structure. With the passivant: In HSE06's charge +6, +5 and +4 the stack has rebonded well beyond the defect, and an atom over 5 Å away has moved by over 1 Å. Its energy and levels include that rearrangement. With the passivant: In HSE06 the far atoms' potential fits the model of charge +6, +5 and +4 poorly, so its correction is less sure.", "HSE06": 1.05, "HISS": 1.5, "TASK": 0.28, "r²SCAN": 0.4}, {"member": "S", "note": "In HSE06 these two charges are never the lowest together. In HSE06's charge +6 the passivant has left the vacancy's neighbours, and bonds only to O88, O73 and O188. That charge's energies and levels are those of the open vacancy with the passivant beside it. With the passivant: In HSE06 these atoms have left their sites in the clean stack, by up to 3.4 Å: in charge +4, +3 and +2, S246. The energies and levels of such a charge include that rearrangement. With the passivant: In HSE06 the far atoms' potential fits the model of charge +6 poorly, so its correction is less sure.", "HSE06": 0.89, "HISS": 1.24, "TASK": 0.01, "r²SCAN": 0.23}]}, {"quantity": "the level +6/+5 with the passivant, in eV over the valence edge of amorphous InGaZnO₄", "methods_and_checks": ["Plane-wave PAW DFT, with waves that fade out about a cutoff of 510 eV and end at 561, the one k-point (¼, ¼, ¼) and 0.01 eV of Gaussian smearing. The meta-GGA r²SCAN and the screened hybrid HSE06 each relaxed all the atoms, at a fixed lattice. The learned potential PET-MAD proposed the forms. Each defect is in its lowest held charge, and a group such as OH is whole unless a note says otherwise. A layer's band edges are calculated apart, in the same functional on a k-mesh, and lined up by the potential at its inner atoms. They are the bulk material's, and lack a thin layer's confinement, though a monolayer's are those of the lone sheet. A crystal's have r²SCAN's shift from spin–orbit coupling, which nothing else has, and a glass's lie in the tails of its bands. Against 10 measured activation energies of H₂'s reaction with dangling bonds and of the H's loss, with zero-point terms, HSE06 was 0.35 eV off on average (16% of their size). That missed our marks, but beat predicting no change between like cases. The others' mean misses were: HISS 0.36 eV (17%), r²SCAN 0.39 eV (18%). At the Si and Ge of a channel, its barriers counted from H₂ in the gas were on average 0.33 eV too low (21%), and its energies to free an H atom 0.48 eV too high (18%). Some of the measured barriers count from H₂ dissolved in the oxide, which could move that first error by 0.1 eV (6%) either way. Those are all in Si, SiGe, SiC or SiO₂, and no other material's, passivant's or step's energy was checked. r²SCAN's anharmonic X–H stretches were on average 2.6% from 12 measured ones, some of them on free surfaces. That failed our check, as it did no better between like cases than predicting no change. Against 10 measured levels of dangling bonds at Si and SiC under SiO₂, HSE06 was 0.58 eV off on average (28% of the gap). That failed our check, as it did no better between like cases than predicting no change. On Si its +1/0 levels were on average 0.31 eV too low (28%), and its 0/−1 levels 0.13 eV too high (12%). On SiC those of a C adatom over a second-layer C, which may not be the measured centre, were 2.01 eV too high (62%). Against 46 measured levels of main-group defects in bulk crystals, placed in the middle of such stacks' channels, HSE06 gave a value for 43, and was 0.13 eV off on average (7% of the gap). That missed our marks, but beat predicting no change between like cases. Against 24 measured levels of transition metals placed likewise, HSE06 was 0.18 eV off on average (13% of the gap). That passed our check. Against 9 measured levels in insulators, which are less surely assigned, HSE06 gave a value for 7, and was 0.54 eV off on average (8% of the insulator's calculated gap), mostly too low. That missed our marks, but beat predicting no change between like cases. Against 36 measured valence offsets at insulators, HSE06 was 0.73 eV off on average (36% of their size), mostly too low. That missed our marks, but beat predicting no change between like cases. HSE06's isotropic hyperfine couplings were a median of 22% from 9 measured ones. That missed our marks, but beat predicting no change between like cases. For amorphous SiO₂ on amorphous InGaZnO₄ (model 2), the HSE06 barrier for holes from amorphous InGaZnO₄ into amorphous SiO₂, as a mean over its interfaces, is 0.48 eV (30%) under one laboratory's measurement."], "members": [{"member": "2 N in place of 2 O beside it", "note": "In HSE06 these two charges are never the lowest together. With the passivant: In HSE06 charge +2 lies 0.90 eV lower, by its relaxation alone, once the defect has moved to a site nearby, which isn't counted here. With the passivant: In HSE06's charge +6, +5, +4 and +3 a neighbouring N has moved into the vacant site and left its own, which makes another defect. So a level between such a charge and another joins two different defects. With the passivant: In HSE06 these atoms have left their sites in the clean stack, by up to 4.2 Å: in charge +6, +5, +4 and +3, N246, N247, Zn42, Zn46, Zn47, Zn53, O83, O84, O85, O176, O189 and O228. The energies and levels of such a charge include that rearrangement. With the passivant: In charge +5 and +2 the atoms ended in different forms in HSE06 and r²SCAN, so part of their difference is one of structure. With the passivant: In HSE06's charge +6, +5, +4 and +3 the stack has rebonded well beyond the defect, and an atom over 5 Å away has moved by over 1 Å. Its energy and levels include that rearrangement. With the passivant: In HSE06 the far atoms' potential fits the model of charge +6, +5 and +4 poorly, so its correction is less sure.", "HSE06": 1.22, "HISS": 1.58, "TASK": 0.02, "r²SCAN": 0.23}, {"member": "NH", "note": "In HSE06's charge +6 the group has come apart, as H247 has left it. In HSE06's charge +5 the group has come apart, as H247 has left it. In HSE06's charge +4 the group has come apart, as H247 has left it. With the passivant: In HSE06 these atoms have left their sites in the clean stack, by up to 4.2 Å: in charge +6, +5 and +4, In22, Zn42, Zn53, O68, O80, O133 and O209; in charge +3, N246 and Zn53; in charge +2, N246. The energies and levels of such a charge include that rearrangement. With the passivant: In charge +6, +4 and +3 the atoms ended in different forms in HSE06 and r²SCAN, so part of their difference is one of structure. With the passivant: In HSE06's charge +6, +5 and +4 the stack has rebonded well beyond the defect, and an atom over 5 Å away has moved by over 1 Å. Its energy and levels include that rearrangement. With the passivant: In HSE06 the far atoms' potential fits the model of charge +6, +5 and +4 poorly, so its correction is less sure.", "HSE06": 0.81, "HISS": 1.23, "TASK": 0.22, "r²SCAN": -0.07}], "agreement": {"margin": 0.05, "HISS against HSE06": {"on_each_member's_sign": {"agree": 2, "disagree": 0}, "on_each_pair's_order": {"agree": 1, "disagree": 0}, "mean_difference": 0.39, "mean_absolute_difference_as_percent_of_the_mean_size": 38.4, "mean_absolute_difference_in_changes_between_members_as_percent_of_their_mean_size": 14.6}, "TASK against HSE06": {"on_each_member's_sign": {"agree": 1, "disagree": 0, "too_close_to_tell": 1}, "on_each_pair's_order": {"agree": 0, "disagree": 1}, "mean_difference": -0.895, "mean_absolute_difference_as_percent_of_the_mean_size": 88.2, "mean_absolute_difference_in_changes_between_members_as_percent_of_their_mean_size": 148.8}, "r²SCAN against HSE06": {"on_each_member's_sign": {"agree": 1, "disagree": 1}, "on_each_pair's_order": {"agree": 1, "disagree": 0}, "mean_difference": -0.935, "mean_absolute_difference_as_percent_of_the_mean_size": 92.1, "mean_absolute_difference_in_changes_between_members_as_percent_of_their_mean_size": 26.8}}}, {"quantity": "the level +6/+4 with the passivant, in eV over the valence edge of amorphous InGaZnO₄", "methods_and_checks": ["Plane-wave PAW DFT, with waves that fade out about a cutoff of 510 eV and end at 561, the one k-point (¼, ¼, ¼) and 0.01 eV of Gaussian smearing. The meta-GGA r²SCAN and the screened hybrid HSE06 each relaxed all the atoms, at a fixed lattice. The learned potential PET-MAD proposed the forms. Each defect is in its lowest held charge, and a group such as OH is whole unless a note says otherwise. A layer's band edges are calculated apart, in the same functional on a k-mesh, and lined up by the potential at its inner atoms. They are the bulk material's, and lack a thin layer's confinement, though a monolayer's are those of the lone sheet. A crystal's have r²SCAN's shift from spin–orbit coupling, which nothing else has, and a glass's lie in the tails of its bands. Against 10 measured activation energies of H₂'s reaction with dangling bonds and of the H's loss, with zero-point terms, HSE06 was 0.35 eV off on average (16% of their size). That missed our marks, but beat predicting no change between like cases. The others' mean misses were: HISS 0.36 eV (17%), r²SCAN 0.39 eV (18%). At the Si and Ge of a channel, its barriers counted from H₂ in the gas were on average 0.33 eV too low (21%), and its energies to free an H atom 0.48 eV too high (18%). Some of the measured barriers count from H₂ dissolved in the oxide, which could move that first error by 0.1 eV (6%) either way. Those are all in Si, SiGe, SiC or SiO₂, and no other material's, passivant's or step's energy was checked. r²SCAN's anharmonic X–H stretches were on average 2.6% from 12 measured ones, some of them on free surfaces. That failed our check, as it did no better between like cases than predicting no change. Against 10 measured levels of dangling bonds at Si and SiC under SiO₂, HSE06 was 0.58 eV off on average (28% of the gap). That failed our check, as it did no better between like cases than predicting no change. On Si its +1/0 levels were on average 0.31 eV too low (28%), and its 0/−1 levels 0.13 eV too high (12%). On SiC those of a C adatom over a second-layer C, which may not be the measured centre, were 2.01 eV too high (62%). Against 46 measured levels of main-group defects in bulk crystals, placed in the middle of such stacks' channels, HSE06 gave a value for 43, and was 0.13 eV off on average (7% of the gap). That missed our marks, but beat predicting no change between like cases. Against 24 measured levels of transition metals placed likewise, HSE06 was 0.18 eV off on average (13% of the gap). That passed our check. Against 9 measured levels in insulators, which are less surely assigned, HSE06 gave a value for 7, and was 0.54 eV off on average (8% of the insulator's calculated gap), mostly too low. That missed our marks, but beat predicting no change between like cases. Against 36 measured valence offsets at insulators, HSE06 was 0.73 eV off on average (36% of their size), mostly too low. That missed our marks, but beat predicting no change between like cases. HSE06's isotropic hyperfine couplings were a median of 22% from 9 measured ones. That missed our marks, but beat predicting no change between like cases. For amorphous SiO₂ on amorphous InGaZnO₄ (model 2), the HSE06 barrier for holes from amorphous InGaZnO₄ into amorphous SiO₂, as a mean over its interfaces, is 0.48 eV (30%) under one laboratory's measurement."], "members": [{"member": "2 N in place of 2 O beside it", "note": "With the passivant: In HSE06 charge +2 lies 0.90 eV lower, by its relaxation alone, once the defect has moved to a site nearby, which isn't counted here. With the passivant: In HSE06's charge +6, +5, +4 and +3 a neighbouring N has moved into the vacant site and left its own, which makes another defect. So a level between such a charge and another joins two different defects. With the passivant: In HSE06 these atoms have left their sites in the clean stack, by up to 4.2 Å: in charge +6, +5, +4 and +3, N246, N247, Zn42, Zn46, Zn47, Zn53, O83, O84, O85, O176, O189 and O228. The energies and levels of such a charge include that rearrangement. With the passivant: In charge +5 and +2 the atoms ended in different forms in HSE06 and r²SCAN, so part of their difference is one of structure. With the passivant: In HSE06's charge +6, +5, +4 and +3 the stack has rebonded well beyond the defect, and an atom over 5 Å away has moved by over 1 Å. Its energy and levels include that rearrangement. With the passivant: In HSE06 the far atoms' potential fits the model of charge +6, +5 and +4 poorly, so its correction is less sure.", "HSE06": 1.46, "HISS": 1.88, "TASK": 0.57, "r²SCAN": 0.06}, {"member": "S", "note": "In HSE06's charge +6 the passivant has left the vacancy's neighbours, and bonds only to O88, O73 and O188. That charge's energies and levels are those of the open vacancy with the passivant beside it. With the passivant: In HSE06 these atoms have left their sites in the clean stack, by up to 3.4 Å: in charge +4, +3 and +2, S246. The energies and levels of such a charge include that rearrangement. With the passivant: In HSE06 the far atoms' potential fits the model of charge +6 poorly, so its correction is less sure.", "HSE06": 1.18, "HISS": 1.63, "TASK": 0.34, "r²SCAN": 0.22}], "agreement": {"margin": 0.05, "HISS against HSE06": {"on_each_member's_sign": {"agree": 2, "disagree": 0}, "on_each_pair's_order": {"agree": 1, "disagree": 0}, "mean_difference": 0.435, "mean_absolute_difference_as_percent_of_the_mean_size": 33.0, "mean_absolute_difference_in_changes_between_members_as_percent_of_their_mean_size": 10.7}, "TASK against HSE06": {"on_each_member's_sign": {"agree": 2, "disagree": 0}, "on_each_pair's_order": {"agree": 1, "disagree": 0}, "mean_difference": -0.865, "mean_absolute_difference_as_percent_of_the_mean_size": 65.5, "mean_absolute_difference_in_changes_between_members_as_percent_of_their_mean_size": 17.9}, "r²SCAN against HSE06": {"on_each_member's_sign": {"agree": 2, "disagree": 0}, "on_each_pair's_order": {"agree": 0, "disagree": 1}, "mean_difference": -1.18, "mean_absolute_difference_as_percent_of_the_mean_size": 89.4, "mean_absolute_difference_in_changes_between_members_as_percent_of_their_mean_size": 157.1}}}, {"quantity": "the level +5/+4 with the passivant, in eV over the valence edge of amorphous InGaZnO₄", "methods_and_checks": ["Plane-wave PAW DFT, with waves that fade out about a cutoff of 510 eV and end at 561, the one k-point (¼, ¼, ¼) and 0.01 eV of Gaussian smearing. The meta-GGA r²SCAN and the screened hybrid HSE06 each relaxed all the atoms, at a fixed lattice. The learned potential PET-MAD proposed the forms. Each defect is in its lowest held charge, and a group such as OH is whole unless a note says otherwise. A layer's band edges are calculated apart, in the same functional on a k-mesh, and lined up by the potential at its inner atoms. They are the bulk material's, and lack a thin layer's confinement, though a monolayer's are those of the lone sheet. A crystal's have r²SCAN's shift from spin–orbit coupling, which nothing else has, and a glass's lie in the tails of its bands. Against 10 measured activation energies of H₂'s reaction with dangling bonds and of the H's loss, with zero-point terms, HSE06 was 0.35 eV off on average (16% of their size). That missed our marks, but beat predicting no change between like cases. The others' mean misses were: HISS 0.36 eV (17%), r²SCAN 0.39 eV (18%). At the Si and Ge of a channel, its barriers counted from H₂ in the gas were on average 0.33 eV too low (21%), and its energies to free an H atom 0.48 eV too high (18%). Some of the measured barriers count from H₂ dissolved in the oxide, which could move that first error by 0.1 eV (6%) either way. Those are all in Si, SiGe, SiC or SiO₂, and no other material's, passivant's or step's energy was checked. r²SCAN's anharmonic X–H stretches were on average 2.6% from 12 measured ones, some of them on free surfaces. That failed our check, as it did no better between like cases than predicting no change. Against 10 measured levels of dangling bonds at Si and SiC under SiO₂, HSE06 was 0.58 eV off on average (28% of the gap). That failed our check, as it did no better between like cases than predicting no change. On Si its +1/0 levels were on average 0.31 eV too low (28%), and its 0/−1 levels 0.13 eV too high (12%). On SiC those of a C adatom over a second-layer C, which may not be the measured centre, were 2.01 eV too high (62%). Against 46 measured levels of main-group defects in bulk crystals, placed in the middle of such stacks' channels, HSE06 gave a value for 43, and was 0.13 eV off on average (7% of the gap). That missed our marks, but beat predicting no change between like cases. Against 24 measured levels of transition metals placed likewise, HSE06 was 0.18 eV off on average (13% of the gap). That passed our check. Against 9 measured levels in insulators, which are less surely assigned, HSE06 gave a value for 7, and was 0.54 eV off on average (8% of the insulator's calculated gap), mostly too low. That missed our marks, but beat predicting no change between like cases. Against 36 measured valence offsets at insulators, HSE06 was 0.73 eV off on average (36% of their size), mostly too low. That missed our marks, but beat predicting no change between like cases. HSE06's isotropic hyperfine couplings were a median of 22% from 9 measured ones. That missed our marks, but beat predicting no change between like cases. For amorphous SiO₂ on amorphous InGaZnO₄ (model 2), the HSE06 barrier for holes from amorphous InGaZnO₄ into amorphous SiO₂, as a mean over its interfaces, is 0.48 eV (30%) under one laboratory's measurement."], "members": [{"member": "2 N in place of 2 O beside it", "note": "In HSE06 these two charges are never the lowest together. With the passivant: In HSE06 charge +2 lies 0.90 eV lower, by its relaxation alone, once the defect has moved to a site nearby, which isn't counted here. With the passivant: In HSE06's charge +6, +5, +4 and +3 a neighbouring N has moved into the vacant site and left its own, which makes another defect. So a level between such a charge and another joins two different defects. With the passivant: In HSE06 these atoms have left their sites in the clean stack, by up to 4.2 Å: in charge +6, +5, +4 and +3, N246, N247, Zn42, Zn46, Zn47, Zn53, O83, O84, O85, O176, O189 and O228. The energies and levels of such a charge include that rearrangement. With the passivant: In charge +5 and +2 the atoms ended in different forms in HSE06 and r²SCAN, so part of their difference is one of structure. With the passivant: In HSE06's charge +6, +5, +4 and +3 the stack has rebonded well beyond the defect, and an atom over 5 Å away has moved by over 1 Å. Its energy and levels include that rearrangement. With the passivant: In HSE06 the far atoms' potential fits the model of charge +6, +5 and +4 poorly, so its correction is less sure.", "HSE06": 1.69, "HISS": 2.18, "TASK": 1.12, "r²SCAN": -0.11}, {"member": "N", "note": "In HSE06's charge +3 and +2 the passivated vacancy has moved or spread, by the test that the bare one has. Such a charge's energies and levels include that rearrangement. With the passivant: In HSE06 these atoms have left their sites in the clean stack, by up to 2.3 Å: in charge +5 and +4, N246 and O81; in charge +3, +2 and +1, O81. The energies and levels of such a charge include that rearrangement. With the passivant: In charge 0 the atoms ended in different forms in HSE06 and r²SCAN, so part of their difference is one of structure. With the passivant: In HSE06's charge +5, +4 and −1 the stack has rebonded well beyond the defect, and an atom over 5 Å away has moved by over 1 Å. Its energy and levels include that rearrangement. With the passivant: In HSE06 the far atoms' potential fits the model of charge +5 poorly, so its correction is less sure.", "HSE06": 1.16, "HISS": 1.64, "TASK": 0.33, "r²SCAN": 0.28}, {"member": "NH", "note": "In HSE06 these two charges are never the lowest together. In HSE06's charge +6 the group has come apart, as H247 has left it. In HSE06's charge +5 the group has come apart, as H247 has left it. In HSE06's charge +4 the group has come apart, as H247 has left it. With the passivant: In HSE06 these atoms have left their sites in the clean stack, by up to 4.2 Å: in charge +6, +5 and +4, In22, Zn42, Zn53, O68, O80, O133 and O209; in charge +3, N246 and Zn53; in charge +2, N246. The energies and levels of such a charge include that rearrangement. With the passivant: In charge +6, +4 and +3 the atoms ended in different forms in HSE06 and r²SCAN, so part of their difference is one of structure. With the passivant: In HSE06's charge +6, +5 and +4 the stack has rebonded well beyond the defect, and an atom over 5 Å away has moved by over 1 Å. Its energy and levels include that rearrangement. With the passivant: In HSE06 the far atoms' potential fits the model of charge +6, +5 and +4 poorly, so its correction is less sure.", "HSE06": 2.3, "HISS": 2.85, "TASK": 1.64, "r²SCAN": 1.53}], "agreement": {"margin": 0.05, "HISS against HSE06": {"on_each_member's_sign": {"agree": 3, "disagree": 0}, "on_each_pair's_order": {"agree": 3, "disagree": 0}, "mean_difference": 0.507, "mean_absolute_difference_as_percent_of_the_mean_size": 29.5, "mean_absolute_difference_in_changes_between_members_as_percent_of_their_mean_size": 6.1}, "TASK against HSE06": {"on_each_member's_sign": {"agree": 3, "disagree": 0}, "on_each_pair's_order": {"agree": 3, "disagree": 0}, "mean_difference": -0.687, "mean_absolute_difference_as_percent_of_the_mean_size": 40.0, "mean_absolute_difference_in_changes_between_members_as_percent_of_their_mean_size": 22.8}, "r²SCAN against HSE06": {"on_each_member's_sign": {"agree": 2, "disagree": 1}, "on_each_pair's_order": {"agree": 2, "disagree": 1}, "mean_difference": -1.15, "mean_absolute_difference_as_percent_of_the_mean_size": 67.0, "mean_absolute_difference_in_changes_between_members_as_percent_of_their_mean_size": 90.4}}}, {"quantity": "the level +4/+3 with the passivant, in eV over the valence edge of amorphous InGaZnO₄", "methods_and_checks": ["Plane-wave PAW DFT, with waves that fade out about a cutoff of 510 eV and end at 561, the one k-point (¼, ¼, ¼) and 0.01 eV of Gaussian smearing. The meta-GGA r²SCAN and the screened hybrid HSE06 each relaxed all the atoms, at a fixed lattice. The learned potential PET-MAD proposed the forms. Each defect is in its lowest held charge, and a group such as OH is whole unless a note says otherwise. A layer's band edges are calculated apart, in the same functional on a k-mesh, and lined up by the potential at its inner atoms. They are the bulk material's, and lack a thin layer's confinement, though a monolayer's are those of the lone sheet. A crystal's have r²SCAN's shift from spin–orbit coupling, which nothing else has, and a glass's lie in the tails of its bands. Against 10 measured activation energies of H₂'s reaction with dangling bonds and of the H's loss, with zero-point terms, HSE06 was 0.35 eV off on average (16% of their size). That missed our marks, but beat predicting no change between like cases. The others' mean misses were: HISS 0.36 eV (17%), r²SCAN 0.39 eV (18%). At the Si and Ge of a channel, its barriers counted from H₂ in the gas were on average 0.33 eV too low (21%), and its energies to free an H atom 0.48 eV too high (18%). Some of the measured barriers count from H₂ dissolved in the oxide, which could move that first error by 0.1 eV (6%) either way. Those are all in Si, SiGe, SiC or SiO₂, and no other material's, passivant's or step's energy was checked. r²SCAN's anharmonic X–H stretches were on average 2.6% from 12 measured ones, some of them on free surfaces. That failed our check, as it did no better between like cases than predicting no change. Against 10 measured levels of dangling bonds at Si and SiC under SiO₂, HSE06 was 0.58 eV off on average (28% of the gap). That failed our check, as it did no better between like cases than predicting no change. On Si its +1/0 levels were on average 0.31 eV too low (28%), and its 0/−1 levels 0.13 eV too high (12%). On SiC those of a C adatom over a second-layer C, which may not be the measured centre, were 2.01 eV too high (62%). Against 46 measured levels of main-group defects in bulk crystals, placed in the middle of such stacks' channels, HSE06 gave a value for 43, and was 0.13 eV off on average (7% of the gap). That missed our marks, but beat predicting no change between like cases. Against 24 measured levels of transition metals placed likewise, HSE06 was 0.18 eV off on average (13% of the gap). That passed our check. Against 9 measured levels in insulators, which are less surely assigned, HSE06 gave a value for 7, and was 0.54 eV off on average (8% of the insulator's calculated gap), mostly too low. That missed our marks, but beat predicting no change between like cases. Against 36 measured valence offsets at insulators, HSE06 was 0.73 eV off on average (36% of their size), mostly too low. That missed our marks, but beat predicting no change between like cases. HSE06's isotropic hyperfine couplings were a median of 22% from 9 measured ones. That missed our marks, but beat predicting no change between like cases. For amorphous SiO₂ on amorphous InGaZnO₄ (model 2), the HSE06 barrier for holes from amorphous InGaZnO₄ into amorphous SiO₂, as a mean over its interfaces, is 0.48 eV (30%) under one laboratory's measurement."], "members": [{"member": "2 N in place of 2 O beside it", "note": "In HSE06 these two charges are never the lowest together. With the passivant: In HSE06 charge +2 lies 0.90 eV lower, by its relaxation alone, once the defect has moved to a site nearby, which isn't counted here. With the passivant: In HSE06's charge +6, +5, +4 and +3 a neighbouring N has moved into the vacant site and left its own, which makes another defect. So a level between such a charge and another joins two different defects. With the passivant: In HSE06 these atoms have left their sites in the clean stack, by up to 4.2 Å: in charge +6, +5, +4 and +3, N246, N247, Zn42, Zn46, Zn47, Zn53, O83, O84, O85, O176, O189 and O228. The energies and levels of such a charge include that rearrangement. With the passivant: In charge +5 and +2 the atoms ended in different forms in HSE06 and r²SCAN, so part of their difference is one of structure. With the passivant: In HSE06's charge +6, +5, +4 and +3 the stack has rebonded well beyond the defect, and an atom over 5 Å away has moved by over 1 Å. Its energy and levels include that rearrangement. With the passivant: In HSE06 the far atoms' potential fits the model of charge +6, +5 and +4 poorly, so its correction is less sure.", "HSE06": 0.15, "HISS": 0.68, "TASK": -0.58, "r²SCAN": 0.32}, {"member": "N", "note": "In HSE06 these two charges are never the lowest together. In HSE06's charge +3 and +2 the passivated vacancy has moved or spread, by the test that the bare one has. Such a charge's energies and levels include that rearrangement. With the passivant: In HSE06 these atoms have left their sites in the clean stack, by up to 2.3 Å: in charge +5 and +4, N246 and O81; in charge +3, +2 and +1, O81. The energies and levels of such a charge include that rearrangement. With the passivant: In charge 0 the atoms ended in different forms in HSE06 and r²SCAN, so part of their difference is one of structure. With the passivant: In HSE06's charge +5, +4 and −1 the stack has rebonded well beyond the defect, and an atom over 5 Å away has moved by over 1 Å. Its energy and levels include that rearrangement. With the passivant: In HSE06 the far atoms' potential fits the model of charge +5 poorly, so its correction is less sure.", "HSE06": 1.63, "HISS": 2.23, "TASK": 0.18, "r²SCAN": 0.54}, {"member": "NH", "note": "In HSE06 these two charges are never the lowest together. In HSE06's charge +6 the group has come apart, as H247 has left it. In HSE06's charge +5 the group has come apart, as H247 has left it. In HSE06's charge +4 the group has come apart, as H247 has left it. With the passivant: In HSE06 these atoms have left their sites in the clean stack, by up to 4.2 Å: in charge +6, +5 and +4, In22, Zn42, Zn53, O68, O80, O133 and O209; in charge +3, N246 and Zn53; in charge +2, N246. The energies and levels of such a charge include that rearrangement. With the passivant: In charge +6, +4 and +3 the atoms ended in different forms in HSE06 and r²SCAN, so part of their difference is one of structure. With the passivant: In HSE06's charge +6, +5 and +4 the stack has rebonded well beyond the defect, and an atom over 5 Å away has moved by over 1 Å. Its energy and levels include that rearrangement. With the passivant: In HSE06 the far atoms' potential fits the model of charge +6, +5 and +4 poorly, so its correction is less sure.", "HSE06": 1.94, "HISS": 2.52, "TASK": 0.56, "r²SCAN": 0.81}, {"member": "S", "note": "In HSE06 these two charges are never the lowest together. In HSE06's charge +6 the passivant has left the vacancy's neighbours, and bonds only to O88, O73 and O188. That charge's energies and levels are those of the open vacancy with the passivant beside it. With the passivant: In HSE06 these atoms have left their sites in the clean stack, by up to 3.4 Å: in charge +4, +3 and +2, S246. The energies and levels of such a charge include that rearrangement. With the passivant: In HSE06 the far atoms' potential fits the model of charge +6 poorly, so its correction is less sure.", "HSE06": 2.22, "HISS": 2.85, "TASK": 1.05, "r²SCAN": 1.05}], "agreement": {"margin": 0.05, "HISS against HSE06": {"on_each_member's_sign": {"agree": 4, "disagree": 0}, "on_each_pair's_order": {"agree": 6, "disagree": 0}, "mean_difference": 0.585, "mean_absolute_difference_as_percent_of_the_mean_size": 39.4, "mean_absolute_difference_in_changes_between_members_as_percent_of_their_mean_size": 4.9}, "TASK against HSE06": {"on_each_member's_sign": {"agree": 3, "disagree": 1}, "on_each_pair's_order": {"agree": 6, "disagree": 0}, "mean_difference": -1.18, "mean_absolute_difference_as_percent_of_the_mean_size": 79.6, "mean_absolute_difference_in_changes_between_members_as_percent_of_their_mean_size": 36.3}, "r²SCAN against HSE06": {"on_each_member's_sign": {"agree": 4, "disagree": 0}, "on_each_pair's_order": {"agree": 6, "disagree": 0}, "mean_difference": -0.805, "mean_absolute_difference_as_percent_of_the_mean_size": 59.9, "mean_absolute_difference_in_changes_between_members_as_percent_of_their_mean_size": 62.3}}}, {"quantity": "the level +3/+2 with the passivant, in eV over the valence edge of amorphous InGaZnO₄", "methods_and_checks": ["Plane-wave PAW DFT, with waves that fade out about a cutoff of 510 eV and end at 561, the one k-point (¼, ¼, ¼) and 0.01 eV of Gaussian smearing. The meta-GGA r²SCAN and the screened hybrid HSE06 each relaxed all the atoms, at a fixed lattice. The learned potential PET-MAD proposed the forms. Each defect is in its lowest held charge, and a group such as OH is whole unless a note says otherwise. A layer's band edges are calculated apart, in the same functional on a k-mesh, and lined up by the potential at its inner atoms. They are the bulk material's, and lack a thin layer's confinement, though a monolayer's are those of the lone sheet. A crystal's have r²SCAN's shift from spin–orbit coupling, which nothing else has, and a glass's lie in the tails of its bands. Against 10 measured activation energies of H₂'s reaction with dangling bonds and of the H's loss, with zero-point terms, HSE06 was 0.35 eV off on average (16% of their size). That missed our marks, but beat predicting no change between like cases. The others' mean misses were: HISS 0.36 eV (17%), r²SCAN 0.39 eV (18%). At the Si and Ge of a channel, its barriers counted from H₂ in the gas were on average 0.33 eV too low (21%), and its energies to free an H atom 0.48 eV too high (18%). Some of the measured barriers count from H₂ dissolved in the oxide, which could move that first error by 0.1 eV (6%) either way. Those are all in Si, SiGe, SiC or SiO₂, and no other material's, passivant's or step's energy was checked. r²SCAN's anharmonic X–H stretches were on average 2.6% from 12 measured ones, some of them on free surfaces. That failed our check, as it did no better between like cases than predicting no change. Against 10 measured levels of dangling bonds at Si and SiC under SiO₂, HSE06 was 0.58 eV off on average (28% of the gap). That failed our check, as it did no better between like cases than predicting no change. On Si its +1/0 levels were on average 0.31 eV too low (28%), and its 0/−1 levels 0.13 eV too high (12%). On SiC those of a C adatom over a second-layer C, which may not be the measured centre, were 2.01 eV too high (62%). Against 46 measured levels of main-group defects in bulk crystals, placed in the middle of such stacks' channels, HSE06 gave a value for 43, and was 0.13 eV off on average (7% of the gap). That missed our marks, but beat predicting no change between like cases. Against 24 measured levels of transition metals placed likewise, HSE06 was 0.18 eV off on average (13% of the gap). That passed our check. Against 9 measured levels in insulators, which are less surely assigned, HSE06 gave a value for 7, and was 0.54 eV off on average (8% of the insulator's calculated gap), mostly too low. That missed our marks, but beat predicting no change between like cases. Against 36 measured valence offsets at insulators, HSE06 was 0.73 eV off on average (36% of their size), mostly too low. That missed our marks, but beat predicting no change between like cases. HSE06's isotropic hyperfine couplings were a median of 22% from 9 measured ones. That missed our marks, but beat predicting no change between like cases. For amorphous SiO₂ on amorphous InGaZnO₄ (model 2), the HSE06 barrier for holes from amorphous InGaZnO₄ into amorphous SiO₂, as a mean over its interfaces, is 0.48 eV (30%) under one laboratory's measurement."], "members": [{"member": "2 N in place of 2 O beside it", "note": "In HSE06 these two charges are never the lowest together. With the passivant: In HSE06 charge +2 lies 0.90 eV lower, by its relaxation alone, once the defect has moved to a site nearby, which isn't counted here. With the passivant: In HSE06's charge +6, +5, +4 and +3 a neighbouring N has moved into the vacant site and left its own, which makes another defect. So a level between such a charge and another joins two different defects. With the passivant: In HSE06 these atoms have left their sites in the clean stack, by up to 4.2 Å: in charge +6, +5, +4 and +3, N246, N247, Zn42, Zn46, Zn47, Zn53, O83, O84, O85, O176, O189 and O228. The energies and levels of such a charge include that rearrangement. With the passivant: In charge +5 and +2 the atoms ended in different forms in HSE06 and r²SCAN, so part of their difference is one of structure. With the passivant: In HSE06's charge +6, +5, +4 and +3 the stack has rebonded well beyond the defect, and an atom over 5 Å away has moved by over 1 Å. Its energy and levels include that rearrangement. With the passivant: In HSE06 the far atoms' potential fits the model of charge +6, +5 and +4 poorly, so its correction is less sure.", "HSE06": 2.66, "HISS": 2.8, "TASK": 1.82, "r²SCAN": 1.15}, {"member": "H", "note": "In HSE06 these two charges are never the lowest together. In HSE06's charge +3 the passivant has left the vacancy's neighbours, and bonds only to O73. That charge's energies and levels are those of the open vacancy with the passivant beside it. In HSE06's charge +2 the passivant has left the vacancy's neighbours, and bonds only to O209. That charge's energies and levels are those of the open vacancy with the passivant beside it. "}, {"member": "N", "note": "In HSE06 these two charges are never the lowest together. In HSE06's charge +3 and +2 the passivated vacancy has moved or spread, by the test that the bare one has. Such a charge's energies and levels include that rearrangement. With the passivant: In HSE06 these atoms have left their sites in the clean stack, by up to 2.3 Å: in charge +5 and +4, N246 and O81; in charge +3, +2 and +1, O81. The energies and levels of such a charge include that rearrangement. With the passivant: In charge 0 the atoms ended in different forms in HSE06 and r²SCAN, so part of their difference is one of structure. With the passivant: In HSE06's charge +5, +4 and −1 the stack has rebonded well beyond the defect, and an atom over 5 Å away has moved by over 1 Å. Its energy and levels include that rearrangement. With the passivant: In HSE06 the far atoms' potential fits the model of charge +5 poorly, so its correction is less sure.", "HSE06": 1.41, "HISS": 1.92, "TASK": 0.85, "r²SCAN": 0.54}, {"member": "NH", "note": "In HSE06 these two charges are never the lowest together. In HSE06's charge +6 the group has come apart, as H247 has left it. In HSE06's charge +5 the group has come apart, as H247 has left it. In HSE06's charge +4 the group has come apart, as H247 has left it. With the passivant: In HSE06 these atoms have left their sites in the clean stack, by up to 4.2 Å: in charge +6, +5 and +4, In22, Zn42, Zn53, O68, O80, O133 and O209; in charge +3, N246 and Zn53; in charge +2, N246. The energies and levels of such a charge include that rearrangement. With the passivant: In charge +6, +4 and +3 the atoms ended in different forms in HSE06 and r²SCAN, so part of their difference is one of structure. With the passivant: In HSE06's charge +6, +5 and +4 the stack has rebonded well beyond the defect, and an atom over 5 Å away has moved by over 1 Å. Its energy and levels include that rearrangement. With the passivant: In HSE06 the far atoms' potential fits the model of charge +6, +5 and +4 poorly, so its correction is less sure.", "HSE06": 1.06, "HISS": 1.65, "r²SCAN": -0.25}, {"member": "S", "note": "In HSE06 these two charges are never the lowest together. In HSE06's charge +6 the passivant has left the vacancy's neighbours, and bonds only to O88, O73 and O188. That charge's energies and levels are those of the open vacancy with the passivant beside it. With the passivant: In HSE06 these atoms have left their sites in the clean stack, by up to 3.4 Å: in charge +4, +3 and +2, S246. The energies and levels of such a charge include that rearrangement. With the passivant: In HSE06 the far atoms' potential fits the model of charge +6 poorly, so its correction is less sure.", "HISS": 1.41, "TASK": -0.05, "r²SCAN": 0.15}]}]}